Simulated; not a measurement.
{"material": "amorphous SiO₂/largely crystalline HfO₂ with an oxide layer of 50% Sr and 50% Zr, at 10.9×10¹⁴ cations/cm²", "family": "thinner and thicker dipole layers between amorphous silica and largely crystalline hafnia", "design": {"dopant": "Zr", "codopant": "Sr", "share": 50, "cations": 12}, "added_cations_1e14_per_cm2": {"Sr": 5.44, "Zr": 5.44}, "method": "Learned potentials made this structure. NEP89 quenched the two films, and PET-MAD relaxed them, and then, with every mass set to 25 u, melted the middle of the stack at 5000 K, held it at 3200 K for 4.5 ps, cooled it to 1400 K in 9 ps and then to 100 K, and relaxed it. r²SCAN at 500 eV (PAW, Γ point, dipole correction) then relaxed it for up to 12 steps, towards 0.12 eV/Å. Atoms tagged 0 stayed where the potentials put them, and those tagged 2 moved as one body. The undoped stacks' and crystalline oxides' values were calculated beforehand in the DFT code, with the same PAW files. A threshold shift is the vacuum step of a blank, which is the same stack with a layer of HfO₂, less this stack's. The blank's layer has as many cations as this one. What HSE06 adds to the blank is taken from a blank with eight. No cell was tested for whether bonds still join the silica to the hafnia.", "check_against_measurements": "At this dose the method failed its check. With La, Al and Y, mean shifts from the blank were 0.37 V off, where predicting no shift gives 0.29, though the three came out in the measured order. From the stack with no layer, which wasn't the check's zero, they were 0.20 V off. The measured values were interpolated or scaled from other doses, and the other elements and quantities are unchecked at this one. Measured with Sr alone, in other stacks: the most negative of five caps of unknown dose (Kirsch et al., Applied Physics Letters, 2008), whose shifts were 0.25 to 0.6 V in size (Sivasubramani et al., VLSI Symposium 2007). No measured shift was compared for Zr.", "limits": "There is no silicon channel, gate metal or fixed charge, and the layer was put at the interface by hand. The potentials have no explicit long-range electrostatics. PET-MAD's energies favour large dipoles more than r²SCAN's do, so it probably exaggerates differences between layers. The slab's free faces can set its gap. The melt's height is fixed by an assumed volume for each oxide, which the added thickness mostly repeats.", "note": "This is one small glass. Its step scatters from glass to glass by 0.6 to 1.2 V, depending on the layer, so only the mean of many is a prediction. A state's shares are as the DFT code divides it among the atoms, and another division would give other shares.", "zero_of_the_shifts": "The blank only adds HfO₂ to HfO₂, which should shift nothing, yet its vacuum step lies 0.41 ± 0.05 V from that of the stack with no layer, for an unknown cause. So the zero of these shifts is unsure by about that much, and those from the blank were mostly more negative than the measured ones.", "threshold_shift_of_all_cells_V": {"mean": -0.906, "standard_error": 0.074, "cells": 127, "mean_from_the_stack_with_no_layer": -0.501}, "r2SCAN": {"vacuum_step_hafnia_less_silica_eV": -0.466, "slab_gap_eV": 4.277, "highest_filled_state_shares": {"O": 0.94, "Si": 0.0, "Hf": 0.01, "Zr": 0.02, "Sr": 0.02}, "lowest_empty_state_shares": {"O": 0.65, "Si": 0.27, "Hf": 0.01, "Zr": 0.03, "Sr": 0.04}, "threshold_shift_V": -0.279, "largest_force_left_eV_per_angstrom": 0.1, "dopants": {"Sr": {"effective_coordination_number": 4.95, "oxygen_bond_angstrom": 2.507, "share_of_its_oxygens_on_Si": 0.46, "share_of_its_oxygens_on_Hf": 0.43}, "Zr": {"effective_coordination_number": 5.37, "oxygen_bond_angstrom": 2.079, "share_of_its_oxygens_on_Si": 0.21, "share_of_its_oxygens_on_Hf": 0.69}}, "Si_O_Si_bridges": 42, "oxygens_on_one_Si": 12, "O_O_bonds": 0}, "structure_from_the_learned_potentials": {"cell_angstrom": [10.5, 10.5, 30.0], "elements": "O O O Si O Si O Si O O O Si Si O Si O Si O O Si O O O Si Si O O O Si Si O Si O Si O Si O Si O Si O O Si O Si O O O O Si O O O O O O O O O O Si O Si O Si O O O O O Si O Hf Hf O Hf O O O O O O Hf O Hf Hf O Hf O Hf O O O O O Hf Hf Hf O O Hf O Hf O O O O Hf Hf O O O Hf O O O Hf O O Hf O O O Hf O O O O O O Hf O Hf O O O Hf O O Hf O O Hf O O O O Zr Zr Sr O Zr O O O Sr O Sr O Zr O O Zr O O O Sr O Sr O Sr O O Zr", "tags": "111010011010001111101001000000111001010101100100101101010011110010001110222112122122121111221112111212121121212122121122212221212111212212121221111111111111111111111111111111", "positions_angstrom": [[2.454, 5.981, 9.736], [4.081, 2.902, 14.292], [4.569, 0.418, 9.666], [3.048, 6.274, 8.27], [5.584, 5.788, 9.654], [3.704, 4.766, 5.804], [3.866, 1.414, 7.315], [3.753, 3.668, 15.696], [3.157, 0.861, 11.862], [5.513, 8.206, 5.19], [6.45, 4.489, 11.773], [8.765, 9.824, 6.122], [5.03, 0.634, 8.132], [2.208, 0.648, 5.366], [9.466, 9.459, 13.142], [3.979, 8.893, 11.246], [5.627, 7.193, 8.808], [3.335, 5.212, 15.853], [8.471, 1.421, 9.639], [8.962, 6.721, 6.314], [3.956, 4.784, 11.543], [8.94, 5.704, 7.593], [10.147, 10.12, 5.278], [2.395, 4.96, 11.022], [7.987, 1.631, 8.109], [7.657, 6.452, 5.343], [0.04, 3.918, 8.75], [5.44, 9.821, 7.24], [5.764, 9.775, 5.633], [8.961, 4.293, 8.39], [5.188, 3.388, 16.512], [5.513, 8.434, 11.336], [1.037, 1.478, 8.844], [3.611, 1.467, 5.714], [2.461, 5.691, 5.201], [5.356, 5.55, 11.246], [8.666, 0.412, 7.312], [9.04, 1.504, 11.148], [1.766, 6.825, 7.448], [0.87, 10.336, 8.908], [6.324, 6.992, 7.387], [8.141, 4.379, 9.776], [3.395, 10.316, 10.686], [6.371, 1.542, 8.182], [6.106, 6.777, 5.782], [2.163, 9.806, 9.787], [8.414, 3.063, 7.46], [5.112, 5.533, 5.378], [10.15, 9.632, 9.592], [1.471, 6.856, 5.839], [6.194, 8.302, 9.843], [6.314, 9.502, 12.206], [4.819, 0.511, 5.038], [1.378, 5.634, 12.022], [8.879, 8.308, 6.718], [8.012, 2.598, 11.837], [3.632, 4.993, 7.425], [3.628, 3.132, 5.392], [0.212, 9.894, 14.112], [10.446, 2.322, 11.047], [6.548, 9.789, 13.799], [5.511, 6.956, 12.012], [1.202, 9.896, 5.784], [1.726, 8.403, 5.305], [8.035, 4.194, 11.409], [1.096, 9.805, 7.389], [4.09, 7.516, 8.468], [7.354, 10.024, 5.306], [9.064, 5.138, 12.122], [2.086, 3.498, 10.365], [0.772, 2.8, 9.72], [10.402, 6.494, 5.572], [4.113, 9.455, 24.528], [9.37, 9.45, 24.54], [5.259, 0.702, 24.962], [3.114, 9.491, 20.746], [9.45, 7.674, 21.151], [0.333, 2.45, 23.144], [1.702, 7.906, 21.181], [5.585, 5.954, 23.143], [5.256, 4.204, 24.958], [5.958, 7.737, 17.368], [4.109, 5.951, 24.528], [8.115, 2.45, 22.957], [5.744, 0.537, 19.517], [1.45, 0.702, 23.426], [7.304, 4.192, 21.196], [0.767, 4.274, 19.374], [1.772, 4.241, 21.216], [8.204, 6.043, 20.827], [0.336, 9.451, 23.145], [8.111, 5.953, 22.957], [1.728, 0.763, 21.35], [9.892, 5.712, 19.752], [9.886, 2.972, 20.081], [1.445, 7.7, 23.422], [3.206, 2.39, 20.8], [0.364, 0.872, 19.751], [6.921, 7.694, 21.238], [2.819, 0.706, 24.901], [8.316, 0.264, 17.55], [0.012, 7.696, 24.956], [3.327, 5.889, 20.765], [5.255, 7.702, 24.959], [0.866, 6.925, 15.122], [6.899, 0.648, 21.304], [8.073, 0.702, 24.919], [4.687, 9.011, 16.619], [4.11, 2.451, 24.53], [4.236, 7.766, 20.979], [2.858, 5.948, 22.939], [7.3, 6.226, 19.075], [1.447, 4.2, 23.423], [2.864, 9.462, 22.94], [5.592, 8.991, 14.817], [5.59, 9.455, 23.149], [8.177, 2.342, 20.858], [2.536, 2.797, 16.377], [2.816, 4.203, 24.896], [9.367, 2.447, 24.54], [0.33, 5.949, 23.14], [4.552, 9.379, 19.0], [8.07, 7.702, 24.914], [6.701, 4.202, 23.439], [0.012, 4.199, 24.958], [4.072, 0.502, 16.23], [2.863, 2.449, 22.94], [7.219, 1.964, 19.108], [2.816, 7.704, 24.891], [10.02, 9.477, 19.474], [5.739, 7.621, 19.417], [7.327, 9.555, 19.208], [9.365, 5.948, 24.539], [0.503, 3.718, 14.143], [8.069, 4.201, 24.913], [8.119, 9.459, 22.958], [1.864, 6.269, 16.74], [0.017, 0.699, 24.96], [4.29, 4.053, 20.826], [6.705, 0.703, 23.443], [2.048, 10.23, 19.072], [5.59, 2.452, 23.15], [6.7, 7.703, 23.44], [0.714, 4.693, 17.412], [4.579, 6.061, 19.182], [9.919, 1.333, 18.009], [9.763, 8.021, 12.528], [2.704, 1.188, 17.558], [5.862, 1.583, 15.836], [5.13, 2.273, 12.207], [6.194, 0.164, 17.308], [8.459, 9.432, 20.896], [1.826, 2.429, 19.198], [9.207, 9.326, 16.557], [4.332, 1.903, 18.896], [5.787, 4.082, 18.819], [4.305, 0.626, 21.056], [8.273, 7.014, 16.753], [7.85, 1.678, 16.157], [10.336, 5.501, 13.748], [1.974, 6.068, 19.223], [6.193, 0.882, 13.945], [0.648, 9.018, 15.966], [2.858, 8.168, 16.566], [0.402, 7.599, 17.613], [9.186, 0.22, 12.085], [1.806, 1.596, 13.926], [8.984, 5.371, 15.167], [0.32, 7.569, 10.518], [1.414, 0.284, 16.298], [9.787, 3.216, 16.13], [8.096, 9.437, 14.062], [9.436, 0.72, 21.188], [0.396, 7.574, 19.661]]}, "structure_after_r2SCAN": {"cell_angstrom": [10.5, 10.5, 30.0], "elements": "O O O Si O Si O Si O O O Si Si O Si O Si O O Si O O O Si Si O O O Si Si O Si O Si O Si O Si O Si O O Si O Si O O O O Si O O O O O O O O O O Si O Si O Si O O O O O Si O Hf Hf O Hf O O O O O O Hf O Hf Hf O Hf O Hf O O O O O Hf Hf Hf O O Hf O Hf O O O O Hf Hf O O O Hf O O O Hf O O Hf O O O Hf O O O O O O Hf O Hf O O O Hf O O Hf O O Hf O O O O Zr Zr Sr O Zr O O O Sr O Sr O Zr O O Zr O O O Sr O Sr O Sr O O Zr", "tags": "111010011010001111101001000000111001010101100100101101010011110010001110222112122122121111221112111212121121212122121122212221212111212212121221111111111111111111111111111111", "positions_angstrom": [[2.453, 5.971, 9.711], [4.321, 3.079, 14.115], [4.612, 0.439, 9.671], [3.048, 6.274, 8.27], [5.593, 5.79, 9.654], [3.704, 4.766, 5.804], [3.866, 1.414, 7.315], [3.977, 3.887, 15.494], [3.22, 0.908, 11.843], [5.513, 8.206, 5.19], [6.498, 4.539, 11.781], [8.765, 9.824, 6.122], [5.03, 0.634, 8.132], [2.208, 0.648, 5.366], [9.553, 9.487, 13.081], [4.036, 8.927, 11.243], [5.627, 7.188, 8.806], [3.546, 5.429, 15.636], [8.473, 1.453, 9.638], [8.962, 6.721, 6.314], [3.984, 4.809, 11.524], [8.94, 5.704, 7.593], [10.147, 10.12, 5.278], [2.428, 4.979, 11.006], [7.987, 1.631, 8.109], [7.657, 6.452, 5.343], [0.04, 3.918, 8.75], [5.44, 9.821, 7.24], [5.764, 9.775, 5.633], [8.961, 4.293, 8.39], [5.402, 3.623, 16.322], [5.569, 8.465, 11.308], [1.037, 1.486, 8.822], [3.611, 1.467, 5.714], [2.461, 5.691, 5.201], [5.386, 5.579, 11.256], [8.666, 0.412, 7.312], [9.063, 1.534, 11.139], [1.766, 6.825, 7.448], [0.902, 10.334, 8.915], [6.324, 6.992, 7.387], [8.137, 4.402, 9.763], [3.433, 10.338, 10.688], [6.371, 1.542, 8.182], [6.106, 6.777, 5.782], [2.221, 9.857, 9.761], [8.414, 3.063, 7.46], [5.112, 5.533, 5.378], [10.189, 9.619, 9.597], [1.471, 6.856, 5.839], [6.227, 8.305, 9.806], [6.432, 9.542, 12.1], [4.819, 0.511, 5.038], [1.418, 5.712, 11.96], [8.879, 8.308, 6.718], [8.075, 2.66, 11.836], [3.632, 4.993, 7.425], [3.628, 3.132, 5.392], [0.326, 9.978, 13.967], [10.481, 2.321, 11.034], [6.66, 9.86, 13.689], [5.559, 6.993, 11.998], [1.202, 9.896, 5.784], [1.726, 8.403, 5.305], [8.08, 4.253, 11.404], [1.096, 9.805, 7.389], [4.09, 7.516, 8.468], [7.354, 10.024, 5.306], [9.127, 5.233, 12.035], [2.103, 3.509, 10.364], [0.796, 2.804, 9.709], [10.402, 6.494, 5.572], [4.394, 9.742, 24.324], [9.651, 9.737, 24.336], [5.54, 0.989, 24.758], [3.376, 9.762, 20.547], [9.711, 7.944, 20.959], [0.614, 2.737, 22.939], [1.976, 8.159, 20.976], [5.866, 6.24, 22.939], [5.537, 4.491, 24.753], [6.168, 7.997, 17.191], [4.39, 6.238, 24.323], [8.396, 2.737, 22.753], [5.987, 0.809, 19.308], [1.732, 0.989, 23.221], [7.562, 4.469, 20.987], [1.017, 4.527, 19.202], [2.035, 4.524, 21.016], [8.462, 6.321, 20.632], [0.617, 9.738, 22.94], [8.392, 6.24, 22.752], [1.99, 1.04, 21.14], [10.156, 5.959, 19.602], [10.13, 3.224, 19.864], [1.726, 7.987, 23.217], [3.468, 2.656, 20.592], [0.602, 1.136, 19.561], [7.189, 7.979, 21.039], [3.1, 0.993, 24.696], [8.541, 0.508, 17.368], [0.294, 7.983, 24.751], [3.575, 6.172, 20.56], [5.536, 7.989, 24.754], [1.038, 7.092, 14.977], [7.153, 0.93, 21.093], [8.355, 0.989, 24.714], [4.846, 9.23, 16.481], [4.391, 2.738, 24.326], [4.508, 8.041, 20.793], [3.139, 6.235, 22.734], [7.561, 6.503, 18.877], [1.728, 4.487, 23.218], [3.145, 9.749, 22.736], [5.635, 9.094, 14.65], [5.872, 9.742, 22.944], [8.418, 2.617, 20.653], [2.751, 3.015, 16.156], [3.097, 4.49, 24.692], [9.648, 2.734, 24.335], [0.612, 6.236, 22.935], [4.794, 9.638, 18.817], [8.351, 7.989, 24.709], [6.982, 4.489, 23.235], [0.293, 4.486, 24.753], [4.292, 0.722, 16.073], [3.144, 2.736, 22.735], [7.468, 2.231, 18.889], [3.097, 7.991, 24.686], [10.28, 9.738, 19.297], [5.994, 7.891, 19.236], [7.575, 9.821, 19.011], [9.646, 6.235, 24.334], [0.633, 3.909, 14.036], [8.35, 4.488, 24.709], [8.4, 9.746, 22.753], [2.083, 6.455, 16.576], [0.298, 0.986, 24.756], [4.538, 4.324, 20.608], [6.986, 0.99, 23.238], [2.3, 10.479, 18.87], [5.871, 2.739, 22.945], [6.981, 7.99, 23.236], [0.95, 4.9, 17.241], [4.831, 6.334, 18.987], [10.164, 1.562, 17.81], [9.837, 8.027, 12.502], [2.912, 1.43, 17.37], [6.077, 1.809, 15.65], [5.25, 2.274, 12.062], [6.422, 0.391, 17.106], [8.715, 9.703, 20.699], [2.072, 2.686, 18.998], [9.439, 9.567, 16.414], [4.569, 2.164, 18.685], [6.039, 4.361, 18.613], [4.567, 0.896, 20.856], [8.421, 7.282, 16.54], [8.06, 1.897, 15.951], [10.452, 5.689, 13.663], [2.225, 6.332, 18.998], [6.367, 0.961, 13.804], [0.87, 9.199, 15.828], [3.023, 8.38, 16.423], [0.59, 7.799, 17.437], [9.178, 0.226, 12.032], [1.936, 1.764, 13.857], [9.103, 5.542, 15.073], [0.134, 7.446, 10.422], [1.644, 0.487, 16.084], [9.938, 3.451, 16.029], [8.182, 9.424, 14.01], [9.681, 0.999, 20.988], [0.642, 7.83, 19.474]]}, "run_times": ["melt and quench of 2 cells with the learned potential PET-MAD, 64 runs (174 atoms): 2,868 to 5,263 s each on 4 vCPUs (AMD EPYC, Intel Xeon).", "r²SCAN relaxation, 127 runs (174 atoms): 126 to 1,047 s each on 16 vCPUs (AMD EPYC, Intel Xeon).", "HSE06 single point, 4 runs (174 atoms): 421 to 773 s each on 16 vCPUs (AMD EPYC)."]}